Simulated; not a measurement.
{"formula": "HfZrZn2In", "space_group": "Amm2", "property": "relaxed structure and formation energy", "method": {"name": "r²SCAN", "program": "dft", "known_error": "On alloys and other crystals with few anions or none in our tests, it missed measured formation enthalpies by 0.05 eV per atom and volumes by 1.5% on average. Its competing phases and elements may have used any of our builds. Put on one zero, their energies agreed within 0.13 meV per atom in nine of ten, but about one magnetic run in fifty ended in another state."}, "notes": ["A learned potential took the relaxation's first steps, and DFT finished it. No distortion of lower symmetry was looked for, except any that an order of spins or orbitals brings, so the crystal may be unstable against one.", "In our tests the cohesive energies of 22 transition metals missed by 0.4 eV per atom on average, and a compound carries its elements' errors in proportion.", "The states at the Fermi level are averaged over about 0.1 eV.", "A label such as Zn1 counts that element's sites, in the structure's order.", "Our list of phases has no other structure of this formula, so none was compared."], "values": {"formation_energy_eV_per_atom": -0.353, "energy_above_hull_meV_per_atom": 0, "cohesive_energy_eV_per_atom": 3.83, "band_gap_eV": 0.0, "states_at_fermi_level_per_eV_per_atom": 0.41, "unenhanced_sommerfeld_coefficient_mJ_per_K2_per_mol_of_atoms": 0.97, "density_g_per_cm3": 9.2, "volume_Å3_per_atom": 18.6, "magnetic_order": "none", "formation_energy_with_spin_orbit_eV_per_atom": -0.354, "band_gap_with_spin_orbit_eV": 0.0, "states_at_fermi_level_with_spin_orbit_per_eV_per_atom": 0.41, "dimensions_of_bonding": 3, "is_polar": true, "nearest_neighbours_Å": {"Zn–Zn": 2.5, "Zn–In": 2.73, "Hf–Zn": 2.85, "Zr–Zn": 2.88}, "neighbours": {"Hf": "6 Zn (2 at 2.85 and 4 at 2.88 Å), 4 In at 3.15 Å, 2 Hf at 3.20 Å and 1 Zr at 3.33 Å", "Zr": "6 Zn (2 at 2.88 and 4 at 2.89 Å), 4 In at 3.15 Å, 2 Zr at 3.20 Å and 1 Hf at 3.33 Å", "Zn1": "4 Zn (2 at 2.50 and 2 at 3.20 Å), 1 In at 2.73 Å, 4 Hf at 2.88 Å and 2 Zr at 2.88 Å", "Zn2": "4 Zn (2 at 2.50 and 2 at 3.20 Å), 1 In at 2.77 Å, 2 Hf at 2.85 Å and 4 Zr at 2.89 Å", "In": "2 Zn at 2.73 and 2.77 Å (180° apart), 4 Hf at 3.15 Å, 4 Zr at 3.15 Å and 2 In at 3.20 Å [cuboctahedron]"}, "lowest_mixture_of_other_formulas": [{"formula": "Hf2Zn2In", "space_group": "Cmmm", "share_of_atoms": 0.5, "formation_energy_eV_per_atom": -0.293, "structure_is_from": "OQMD"}, {"formula": "Zr2Zn2In", "space_group": "Cmmm", "share_of_atoms": 0.5, "formation_energy_eV_per_atom": -0.413, "structure_is_from": "OQMD"}], "energy_above_that_mixture_meV_per_atom": 0}, "structure": {"cell": {"a": 3.201, "b": 4.282, "c": 13.568}, "sites": [["Hf", "2a", 0, 0, 0], ["Zr", "2a", 0, 0, 0.2456], ["Zn", "2b", 0.5, 0, 0.4218], ["Zn", "2b", 0.5, 0, 0.8266], ["In", "2b", 0.5, 0, 0.6227]], "relaxed_in": "r²SCAN", "before_relaxation": {"source": "a calculated one from the Open Quantum Materials Database", "space_group": "Amm2", "cell": {"a": 3.192, "b": 4.329, "c": 13.657}, "sites": [["Hf", "2a", 0, 0, 0], ["Zr", "2a", 0, 0, 0.2426], ["Zn", "2b", 0.5, 0, 0.4203], ["Zn", "2b", 0.5, 0, 0.8254], ["In", "2b", 0.5, 0, 0.6215]]}}, "notes_on_the_results": {"notes": ["The values with spin–orbit coupling rest on a further run, with no atom moved. All the others leave it out. The coupling's change in the states at the Fermi level is only rough, above all near a band's edge, since its tetrahedra aren't corrected for the bands' curvature.", "The hull is built from a list of measured and predicted phases of these elements, in the same method. Most of those were relaxed by a learned potential and then loosely by DFT, which in a few left the potential's cell as it was. Where a further search of such a phase's structure and magnetic order ended lower and lowers the hull, that result counts.", "The formation energy is relative to hcp Hf, ω-Zr (lower in r²SCAN than its usual form), hcp Zn and tetragonal In.", "No lower state came from starting with parallel or opposed spins."]}, "run_times": {"relaxation_and_ground_state": ["The learned potential PET-MAD, first guess at the structure, which DFT may not use (5 atoms): 14 s on 4 vCPUs (AMD EPYC).", "r²SCAN single point, 9 runs: from 9 s (5 atoms, 336 k-points, light settings) to 19 s (10 atoms, 168 k-points, spin-polarised, light settings) on 4 vCPUs (AMD EPYC), summing to 2.1 min.", "r²SCAN single point, 2 runs (10 atoms, spin-polarised, light settings): 13 s (168 k-points) and 15 s (192 k-points) on 16 vCPUs (AMD EPYC).", "r²SCAN relaxation (5 atoms, 384 k-points, 6 steps): 24 s on 4 vCPUs (AMD EPYC).", "r²SCAN single point with band energies (5 atoms, 480 k-points, bands at 382 k-points): 28 s on 4 vCPUs (AMD EPYC).", "r²SCAN single point with density of states (5 atoms, 243 k-points, 1,944-point k-mesh for the density of states): 16 s on 4 vCPUs (AMD EPYC).", "r²SCAN+SOC single point with density of states (5 atoms, 243 k-points, 1,944-point k-mesh for the density of states): 27 s on 16 vCPUs (AMD EPYC).", "Together these used 29 vCPU-minutes."]}}